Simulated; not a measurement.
{"formula": "TaMo5", "space_group": "P4/mmm", "property": "optical response and colour of a metal", "method": {"name": "r²SCAN", "program": "dft", "known_error": "In our tests on 21 metals, its reflectance near 633 nm missed the measured one by 4 percentage points in the median, but by 19 to 28 in copper, TiN and AuAl₂, and in an earlier test by 38 in VN."}, "notes": ["The spectrum is that of independent particles, without local fields or spin–orbit coupling. The free electrons' damping isn't calculated, but taken as 0.1 eV. The transitions between bands are smeared by 0.1 eV, and their lifetimes, which would smooth peaks and dips, are left out.", "A reflectance is a flat surface's at normal incidence, and the colour is that of its mirror reflection in daylight. They and ε are means over polarisations. The film is free-standing and has that mean ε, and the sunlight is AM1.5G. The sphere is far smaller than the wavelength, and a value for a range is a mean over photon energy.", "The lowest plasmon is taken as the first energy at which ε₁ rises through zero with an ε₂ under 2, or under 5 if that zero is sharp. The strongest peak of energy loss can lie far higher. Over 8 eV ε₁ often grazes zero, so the plasmon can be many eV wide, and another zero could have counted. Its energy hasn't been tested against measurement."], "values": {"unscreened_plasma_energy_of_free_electrons_eV": 7.25, "least_unscreened_plasma_energy_over_polarisations_eV": 7.02, "polarisation_of_plasmon_and_onset": "none, as they are those of the mean ε", "lowest_plasmon_eV": 10.98, "interband_onset_eV": null, "reflectance_percent": {"450 nm": 59, "550 nm": 58, "633 nm": 58, "650 nm": 59}, "permittivity_at_633_nm": {"ε1": 0.41, "ε2": 27}, "interband_ε2": {"0.5 eV": 33, "0.75 eV": 23, "1 eV": 31, "1.25 eV": 35, "1.5 eV": 34, "2 eV": 26, "3 eV": 23, "5 eV": 19}, "colour_CIELAB": {"L*": 81, "a*": -1, "b*": -1, "C*": 1}, "sunlight_absorbed_by_an_opaque_piece_percent": 35, "daylight_through_a_10_nm_film_percent": 15, "width_of_hyperbolic_range_eV": 0.0, "absorption_of_a_small_sphere_in_water_um2_per_um3": {"400 to 700 nm": 9.7, "700 to 1350 nm": 4.0}, "mean_interband_ε2_from_800_to_2500_nm": 30}, "structure": {"cell": {"a": 3.171, "c": 9.537}, "sites": [["Ta", "1a", 0, 0, 0], ["Mo", "1d", 0.5, 0.5, 0.5], ["Mo", "2g", 0, 0, 0.3348], ["Mo", "2h", 0.5, 0.5, 0.1722]], "relaxed_in": "r²SCAN", "starting_structure": "a calculated one from the Alexandria database"}, "ground_state": {"method": "r²SCAN", "program": "dft", "energy_above_hull_meV_per_atom": 4, "magnetic_order": "none"}, "notes_on_the_results": {"notes": ["The free electrons' plasma energy is 7.25 eV (7.4 across c and 7.0 along c). The mean ε₁ first rises through zero at 1.94 eV, but with an ε₂ of 27 that is too damped to count as a plasmon. The lowest zero that is sharp, or has little loss, is the plasmon at 10.98 eV.", "Up to 8 eV, the mean ε₂ of the transitions between bands has a local peak of 35 at 1.3 eV. It is already over 1 at 0.3 eV, the lowest energy that is looked at, so no onset is given. A clear window, in which it stays under 1 just above the plasmon, is looked for only where the plasmon lies under 5 eV.", "The absorption of a small sphere of it in water has no strong, clear peak between 0.5 and 5 eV, but rises to 24 μm² per μm³ by 5 eV. The sphere's plasmon needs ε₁ near −3.5 and a small ε₂.", "From 3.14 eV to 3.32 eV, ε₁ is negative for one polarisation and positive for another, and that is the widest of several such stretches. But to count as hyperbolic it has to be larger in size than ε₂ in both, and no such range is 0.05 eV wide. Within that stretch it comes nearest at 3.20 eV, where ε is −0.35 + 23i across c and 0.33 + 22i along c."]}, "run_times": {"this_property": ["r²SCAN single point with independent-particle optics (6 atoms, 588 k-points, 147-point k-mesh for the optics, 103 bands, k·p interpolation between the k-points): 33 s on 4 vCPUs (Intel Xeon)."]}}